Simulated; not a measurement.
{"step": "Ir(MeCp)(cod)* → Ir(cod)* + (MeCp)*", "abbreviations": {"MeCp": "methylcyclopentadienyl, C6H7", "cod": "1,5-cyclooctadiene, C8H12"}, "face": "Ir(111)", "about": "Part of a network of reactions for the thermal atomic layer deposition of Ir on itself. The slab was cut from the crystal at rev-vdW-DF2's lattice (a = 3.859 Å), and is 11.1 Å thick, with its lowest 67% of atoms held. In rev-vdW-DF2's tests of this slab with Cl, CO and an adatom, a finer k-mesh than the energies' moved an energy of adsorption by up to 0.02 eV (1.0%), a wider cell (where the site was the same) by 0.05 eV (2.3%), and more held layers by 0.06 eV (2.9%), where the percentages are of those energies' mean size.", "method": "Plane-wave PAW DFT in our DFT code. rev-vdW-DF2 made the structures and vibrations, from starts that learned potentials proposed, and r²SCAN+rVV10, optB88-vdW and RPBE are single points on those structures. optB88-vdW is close kin to rev-vdW-DF2, so their agreement shows little, and RPBE has no dispersion, so it binds large fragments too weakly. A star marks what is adsorbed. Each fragment is alone in its cell on a clean face, where a film that grows is crowded and rough. Energies are electronic, with no zero-point energy unless they say so. The slab is Ir150, with its lowest 100 atoms held, in a cell of 1.61 nm² by 32.5 Å, with a dipole correction. Its k-mesh is 2×2 shifted for structures and 3×3 shifted for energies, which are extrapolated from a Gaussian smearing of 0.2 eV. Each energy had a search for lower electronic states. rev-vdW-DF2's also tested for a magnet, and the other methods have spin only where it found one. Wavenumbers are with the slab held still, so by the reduced mass the stretch of a bond to one of its atoms is too low, by up to about half where that atom is much the lighter. Reactants and products are each at their lowest found, and apart, from runs that aren't among those timed here. For a metal complex that any cycle doses, a whole silane, H2, O2, O3 and N2O, that is only among the forms in which it lands from the gas. Free molecules and solids were relaxed in rev-vdW-DF2 too, in cells and meshes of their own, and each method has one cutoff for them and the slab. Atoms count as bonded within 1.22 times the sum of their covalent radii plus 0.1 Å, and hollows of different stacking aren't told apart.", "search": "The learned potential PET-MAD began 32 scans, and refined the lowest, which it also tried at 24 other places. Another learned potential climbed from 32 copies of the lowest tops. DFT tried 2 of the lowest paths, and a lower one may exist. Moves between sites and conformers are taken to be faster than the step. One calculator jumped between all these structures, which is the likely cause of any warning on its trajectory's energy.", "known_errors": ["Against 15 barriers of small molecules on Ru, Rh, Ir and NiAl, derived from measurements (three are those of functionals that match molecular beams, one of them RPBE), the mean absolute error was 0.41 eV (46% of the mean size) in rev-vdW-DF2, 0.50 (55%) in r²SCAN+rVV10, 0.35 (39%) in optB88-vdW and 0.16 (18%) in RPBE. On average rev-vdW-DF2 put the 7 from the gas 0.56 eV (77%) too low, the 5 splittings on the surface 0.29 eV (31%) too low and the 3 recombinations 0.28 eV (22%) too high. In rev-vdW-DF2, 29 differences between them of over 0.2 eV (0.87 on average) were 58% off, and 86% had the right sign. So rev-vdW-DF2 missed our pass mark (0.2 eV and 25%, with differences under 50% off and 85% right in sign). RPBE met it. Trends between faces are barely tested. No measured case had a halogen, a precursor or a large ligand, or was on Mo or a silicide.", "In all 26 whole reactions that were checked against tabulated enthalpies (of metal halides, carbonyls and RuO₄), all four methods put the way from the gaseous precursor to the film too far uphill, by a mean 1.6 to 1.9 eV a molecule (47% to 57% of the mean size). Their spread doesn't show this error, and how it's shared among the steps is unknown.", "A random 162 steps were searched again on PET-MAD alone, about three times as hard and from another seed. In rev-vdW-DF2 its top was over 0.1 eV lower (about 14% of a typical barrier) in 24, and that much higher in 11. Only 10 of the lower ones were converged saddles that lead to the products, and those were at most 0.5 eV lower.", "As a test of the program alone, VASP made r²SCAN+rVV10 single points on the same structures for 1099 steps of smaller fragments without spin. Its barriers differed from our DFT code's by a mean 0.004 eV (0.6% of their mean size), and by at most 0.03."], "outcome": "The top is a saddle that was converged on DFT's forces, with a negative curvature along its mode. DFT relaxations from its two sides gave the structures before and after it. Those could stop at 0.05 eV/Å, so either may be a shelf and no true minimum. The saddle's mode hardly changes the reacting Ir–C distance, so it's mainly another motion, such as a turn, a slide or an approach to the slab.", "top_above_the_reactants_eV": {"r²SCAN+rVV10": 0.91, "optB88-vdW": 0.83, "RPBE": 1.23}, "top_above_the_free_molecule_eV": {"r²SCAN+rVV10": -0.73, "optB88-vdW": -0.53, "RPBE": 1.68, "signs": "differ, but only by RPBE's"}, "reaction_energy_eV": {"rev-vdW-DF2": -2.84, "r²SCAN+rVV10": -3.14, "optB88-vdW": -2.74, "RPBE": -2.0, "range": "1.14 eV, 43% of their mean size (0.40 eV without RPBE)", "signs": "agree"}, "rates": {"about": "By transition-state theory, at kT/h over the highest in free energy of the top and the two sides, with no tunnelling, diffusion or count of equivalent paths. Where two fragments meet, a constant is per site, and is to be multiplied by both coverages. The adsorbate's atoms vibrate harmonically on a rigid slab, with imaginary modes and those under 50 cm⁻¹ raised to that, which understates the entropy of what is loosely bound.", "°C": [200, 300, 400], "forward": {"rev-vdW-DF2_zero_point_change_to_the_top_eV": -0.04, "rev-vdW-DF2_prefactor_over_the_top_at_300_°C_per_s": "2.1e+13", "log10_rate_constant_per_s": {"rev-vdW-DF2": [3.9, 5.6, 6.8], "r²SCAN+rVV10": [4.0, 5.6, 6.8], "optB88-vdW": [4.8, 6.3, 7.4], "RPBE": [0.6, 2.8, 4.4], "range": [4.2, 3.5, 3.0], "range_without_RPBE": [0.9, 0.7, 0.6]}}, "backward": {"rev-vdW-DF2_zero_point_change_to_the_top_eV": -0.11, "rev-vdW-DF2_prefactor_over_the_top_at_300_°C_per_s": "7.0e+13", "log10_rate_constant_per_s": {"rev-vdW-DF2": [-25.1, -18.3, -13.5], "r²SCAN+rVV10": [-28.2, -20.8, -15.6], "optB88-vdW": [-23.1, -16.6, -12.0], "RPBE": [-19.5, -13.6, -9.5], "range": [8.7, 7.2, 6.1], "range_without_RPBE": [5.1, 4.2, 3.6]}}, "from_the_gas": {"about": "Of an ideal gas that is trapped at every collision, and then either leaves or takes this step, on 15 sites a nm².", "collisions_per_site_and_s_at_10_Pa": [4100.0, 3800.0, 3500.0], "log10_chance_per_collision": {"rev-vdW-DF2": [-0.4, -1.0, -1.4], "r²SCAN+rVV10": [0.0, 0.0, 0.0], "optB88-vdW": [0.0, -0.1, -0.4], "RPBE": [-22.0, -19.0, -16.8], "range": [22.0, 19.0, 16.8], "range_without_RPBE": [0.4, 1.0, 1.4]}}}, "in_rev-vdW-DF2": {"apart": {"Ir(MeCp)(cod)*": "C to 1 Ir", "Ir(cod)*": "Ir to 3 Ir", "(MeCp)*": "C to 1 Ir (×5)"}, "along_the_path": {"before": {"parting_Ir1–C7_Å": 2.21, "bonded": "C to 1 Ir"}, "top": {"eV_against_the_top_on_the_structures_mesh": 0.0, "parting_Ir1–C7_Å": 2.15, "bonded": "C to 1 Ir"}, "after": {"eV_against_the_top_on_the_structures_mesh": -3.38, "parting_Ir1–C7_Å": 4.01, "bonded": "Ir to 3 Ir; C to 1 Ir (×5)"}}, "at_the_top": {"bonds_to_the_slab_Å": {"C9–Ir(s)": [2.14]}, "own_bonds_Å": {"C2–C6": 1.48, "Ir1–C7": 2.15, "C6–C7": 1.43, "Ir1–C9": 2.34, "C7–C9": 1.5, "C9–H10": 1.15, "C9–C11": 1.46, "C6–C13": 1.42, "C11–C13": 1.39, "Ir1–C15": 2.09, "Ir1–C17": 2.09, "C15–C17": 1.44, "C17–C19": 1.51, "C19–C22": 1.54, "Ir1–C25": 2.15, "C22–C25": 1.52, "Ir1–C27": 2.13, "C25–C27": 1.43, "C27–C29": 1.51, "C15–C32": 1.52, "C29–C32": 1.54}, "bader_charge_e": 0.35, "bader_charges_e": {"Ir1": 0.45, "C2": 0.01, "C6": 0.0, "C7": -0.21, "C9": -0.18, "C11": -0.04, "C13": -0.03, "C15": -0.06, "C17": -0.07, "C19": 0.06, "C22": 0.05, "C25": -0.09, "C27": -0.07, "C29": 0.04, "C32": 0.04}, "work_function_eV": {"clean": 5.75, "with_it": 4.23}, "d_band_centre_of_the_bonded_atoms_when_clean_eV": -2.13, "largest_move_of_a_slab_atom_Å": 0.07, "wavenumbers_cm-1": "45i 21 25 39 54 55 69 79 103 124 152 162 165 185 243 250 301 314 339 373 396 408 476 489 515 572 581 601 637 663 689 703 762 771 789 803 809 812 817 859 861 880 889 904 935 945 955 961 977 979 989 990 999 1052 1053 1071 1135 1139 1151 1164 1188 1192 1210 1216 1267 1269 1282 1287 1304 1311 1335 1339 1342 1372 1383 1405 1411 1421 1425 1429 1433 1451 1457 2491 2636 2762 2796 2895 2911 2919 2946 2953 2958 2961 2972 2982 2987 2995 3008 3031 3110 3125", "structure_Å": "Ir1 0.00 0.00 3.84; C2 4.06 0.40 3.54; H3 4.67 0.60 2.63; H4 4.73 -0.04 4.29; H5 3.70 1.38 3.88; C6 2.95 -0.50 3.18; C7 1.73 -0.09 2.56; H8 1.64 0.91 2.05; C9 0.98 -1.34 2.18; H10 -0.16 -1.37 2.34; C11 1.76 -2.43 2.76; H12 1.40 -3.45 2.84; C13 2.95 -1.92 3.28; H14 3.76 -2.51 3.71; C15 -0.47 2.04 3.78; H16 0.11 2.51 2.97; C17 0.26 1.73 4.99; H18 1.32 2.00 4.99; C19 -0.35 1.65 6.37; H20 -0.56 2.66 6.77; H21 0.40 1.20 7.04; C22 -1.62 0.77 6.37; H23 -2.51 1.38 6.18; H24 -1.76 0.32 7.37; C25 -1.52 -0.33 5.32; H26 -1.37 -1.35 5.71; C27 -2.11 -0.21 4.04; H28 -2.44 -1.13 3.53; C29 -2.80 1.04 3.55; H30 -3.79 1.15 4.04; H31 -3.02 0.91 2.47; C32 -1.96 2.32 3.73; H33 -2.26 2.88 4.63; H34 -2.15 2.99 2.87; Ir(s) 0.81 -1.63 0.07"}}, "notes": ["Ir(MeCp)(cod)* is taken as it lands from the gas, with no full bond from its Ir to the slab. A form with one may be much lower, and may be the one in which it lands on another face.", "Whatever has over nine atoms other than H is in a wider cell than the rest. Each energy is taken against its own cell's clean slab.", "In RPBE the reactant lies above the free molecule at this structure, so that method's rates here mean little."], "run_times": ["a search for a fragment's poses with the learned potential PET-MAD (184 atoms): 1,918 s on 16 vCPUs (AMD EPYC).", "a search for a step's saddles with the learned potential PET-MAD (184 atoms): 6,908 s on 16 vCPUs (AMD EPYC).", "rev-vdW-DF2 search for a saddle and its ends in our DFT code, with the learned potential PET-MAD choosing the steps, 2 runs (184 atoms): 4,816 to 6,138 s each on 16 vCPUs (AMD EPYC).", "rev-vdW-DF2 relaxation of a slab in our DFT code (150 atoms): 177 s on 16 vCPUs (AMD EPYC).", "a run of our DFT code that needed more memory, 2 runs (150 to 184 atoms): 257 to 405 s each on 16 vCPUs (AMD EPYC).", "rev-vdW-DF2 single point on a slab in our DFT code, with a search for lower electronic states, 2 runs (150 to 184 atoms): 979 to 1,453 s each on 32 vCPUs (AMD EPYC, Intel Xeon).", "r²SCAN+rVV10 single point on a slab in our DFT code, with a search for lower electronic states, 2 runs (150 to 184 atoms): 796 to 1,290 s each on 16 vCPUs (AMD EPYC, Intel Xeon).", "optB88-vdW single point on a slab in our DFT code, with a search for lower electronic states, 2 runs (150 to 184 atoms): 234 to 509 s each on 16 vCPUs (AMD EPYC).", "RPBE single point on a slab in our DFT code, with a search for lower electronic states, 2 runs (150 to 184 atoms): 158 to 331 s each on 16 vCPUs (AMD EPYC).", "rev-vdW-DF2 single point on a slab in our DFT code, with a search for lower electronic states (150 atoms): 92 s on 16 vCPUs (AMD EPYC).", "searches for saddles and their ends with a learned potential, and not DFT (184 atoms): 52 s on one shared H100.", "rev-vdW-DF2 force constants of an adsorbate by finite differences in our DFT code, 6 runs (184 atoms): 2,498 to 3,365 s each on 16 vCPUs (AMD EPYC)."]}